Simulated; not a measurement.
{"formula": "HfO2", "space_group": "Pca2_1", "property": "core-level shift in X-ray photoemission", "of": {"line": "O 1s", "reference": "IrO₂, in space group 136"}, "method": {"name": "r²SCAN without spin–orbit coupling, with a core electron taken out of one atom in a supercell of 48 atoms, and the valence electrons relaxed (ΔSCF). Our own script subtracts the reference crystal's result", "program": "VASP 6.6.1, with our DFT code and pydefect 0.10.1 for a charged supercell's images", "known_error": "In our tests on 16 lines of oxides with a gap, 11 shifts were 0.4 to 1.5 eV above the measured ones, by 1.1 on average, and the others, which were Ti's and those of the narrow-gap Bi₂O₂Se, were up to 0.8 below them."}, "notes": ["The hole leaves the supercell charged. The screening part includes a correction of +0.55 eV for its periodic images, with the electrons' permittivity of 4.6 to 4.8 that our DFT code gives in r²SCAN.", "Counted from the valence band's top, as the known error's measurements of such crystals are too, a shift tells as much of that top as of the atom's charge. Counted from the Fermi level, as most spectra are, the line would lie higher by up to that top's real distance from the conduction band. The top is r²SCAN's, whose error differs between kinds of state, so a small shift between two crystals with unlike tops may be the functional's.", "The sites of O are numbered as the structure lists them, and a value without a site is the mean over its atoms.", "A positive shift is a higher binding energy than the reference's. The initial-state part is from the level's depth in the ground state, and the screening part is positive where the hole is screened less well than in the reference. Satellites, vibrations and surfaces are left out.", "The level's depth is from the crystal's own cell, and the screening part from two runs of the supercell with the same settings, with the hole and without. There the hole's atom is a species of its own, and the others may have softer PAW files.", "The reference was calculated at its measured structure.", "The remaining notes are on the crystal's structure and ground state.", "The gap in r²SCAN is typically 20 to 30% too narrow, by our tests."], "values": {"binding_energy_from_the_valence_band_top_eV": 528.06, "binding_energy_shift_eV": -1.94, "initial_state_part_eV": -3.61, "screening_part_eV": 1.67, "binding_energy_from_the_valence_band_top_by_site_eV": {"O1": 527.84, "O2": 528.29}, "binding_energy_shift_by_site_eV": {"O1": -2.16, "O2": -1.71}, "initial_state_part_by_site_eV": {"O1": -3.81, "O2": -3.4}, "screening_part_by_site_eV": {"O1": 1.65, "O2": 1.69}, "counted_from": "the valence band's top", "reference_counted_from": "the Fermi level"}, "structure": {"cell": {"a": 5.247, "b": 5.031, "c": 5.06}, "sites": [["Hf", "4a", 0.0325, 0.233, 0], ["O", "4a", 0.133, 0.43, 0.3602], ["O", "4a", 0.2321, 0.9611, 0.7499]], "relaxed_in": "r²SCAN", "starting_structure": "a calculated one from the Materials Project"}, "ground_state": {"method": "r²SCAN", "program": "our DFT code", "energy_above_hull_meV_per_atom": 20, "magnetic_order": "none"}, "notes_on_the_results": {"notes": ["The remaining notes are on the crystal's structure and ground state.", "The crystal lies 20 meV per atom above another structure of this formula, a measured one (COD 1528988) in space group P2_1/c."]}, "run_times": {"this_property": ["Our DFT code, r²SCAN DFPT permittivity and Born charges with their ground state (12 atoms, 96 k-points, further k-points of its own for the field's response): 10 s on 16 vCPUs (AMD EPYC).", "pydefect, image-charge correction: 2 s on 4 vCPUs (AMD EPYC).", "Its runs, timed or not, include those on its reference."]}}